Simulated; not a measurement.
{"formula": "Cr2USe6", "space_group": "C2/m", "property": "band gap", "method": {"name": "HSE06, without phonons or spin–orbit coupling", "program": "dft", "known_error": "In our tests HSE06 left no gap in two magnets that are measured to have one of about 1 eV or more."}, "notes": ["The calculation keeps the crystal's symmetry, so it could miss a gap that needs orbitals or charges to order, or atoms to pair.", "The remaining notes are on the crystal's structure and ground state.", "A partly filled 5f shell has several states in r²SCAN, and a calculation can end in one that is up to 0.1 eV per atom above the lowest, with another gap and another ranking of the magnetic orders.", "The ground state's moments on uranium are the spins alone, without the orbital moments that spin–orbit coupling brings. The real moments on uranium, and their order, may be quite different, or they may vanish.", "r²SCAN puts the filled 5f levels of uranium too high and the empty ones too low, which can close a gap, and then makes its magnetic order unreliable.", "Without a U, r²SCAN+rVV10 can turn an insulating sulfide or selenide with moments into a metal, as r²SCAN did GaV₄S₈ in our tests, though most such metals had no gap in HSE06 either.", "r²SCAN+rVV10 can give a metal moments that are too large, or that the real one lacks, and can choose the wrong order."], "caution": "The crystal's structure or ground state is in some doubt; see the notes after the results.", "values": {"band_gap_eV": 0.0}, "structure": {"cell": {"a": 13.747, "b": 3.801, "c": 8.516, "beta": 105.7}, "sites": [["Cr", "4i", 0.3316, 0, 0.6635], ["U", "2a", 0, 0, 0], ["Se", "4i", 0.1985, 0, 0.1489], ["Se", "4i", 0.1506, 0, 0.52], ["Se", "4i", 0.5251, 0, 0.7815]], "relaxed_in": "r²SCAN+rVV10", "starting_structure": "a calculated one from the Alexandria database"}, "ground_state": {"method": "r²SCAN+rVV10", "program": "dft", "energy_above_hull_meV_per_atom": 96, "band_gap_eV": 0.0, "band_gap_with_spin_orbit_eV": 0.0, "magnetic_order": "ferromagnetic", "kind_of_order_is_decided_in_this_method": false}, "notes_on_the_results": {"notes": ["It isn't counted as a half-metal in HSE06: the minority spin has a gap of 1.83 eV, but the Fermi level lies at or beyond its lower edge.", "The remaining notes are on the crystal's structure and ground state.", "The crystal's relaxation moved far from the starting structure.", "The magnetic order is undecided, since the lowest states are too close to rank with confidence."]}, "run_times": {"this_property": ["HSE06 single point with band energies, 3 runs (9 atoms, 80 k-points, bands at 9 k-points, spin-polarised): 5.2 to 12 min each on 16 vCPUs, summing to 27 min.", "PBEsol+U single point, 7 runs (9 atoms, 15 k-points, spin-polarised): 13 to 22 s each on 4 vCPUs (Intel Xeon), summing to 2.1 min.", "PBEsol+U search for the lowest filling of the orbitals (9 atoms, 15 k-points, spin-polarised, light settings): 18 s on 4 vCPUs (Intel Xeon).", "HSE06 single point with band energies, with its SCF unconverged, 2 runs (9 atoms, 80 k-points, bands at 9 k-points, spin-polarised): 2.8 to 4.5 min each on 16 vCPUs (Intel Xeon).", "Together these used 9.2 vCPU-hours."]}}